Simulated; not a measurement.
{"formula": "Ir2Al3", "space_group": "P-3m1", "property": "electric field gradients and quadrupole couplings", "method": {"name": "r²SCAN", "program": "dft", "known_error": "These runs use's own PAW data, which differ from the ground state's."}, "notes": ["The gradients are for atoms at rest. Vzz is the tensor's principal value of largest size. A coupling is the size of eQVzz/h, for the isotope's tabulated quadrupole moment Q (Stone, IAEA, INDC(NDS)-0833, 2021). A site's number counts its element's sites in the structure's order.", "Spin–orbit coupling is left out, which can move the gradients at and beside Ir. In our tests it moved some heavy elements' by next to nothing, and Bi's in Bi₂Se₃ by over half."], "caution": "Some of these results are doubtful; see the notes after them.", "values": {"sites": {"Ir": {"Vzz_1e21_V_per_m2": -1.91, "asymmetry": 0.0, "Vzz_axis": "along c (towards a neighbouring Al)", "isotope": "191Ir", "quadrupole_coupling_size_MHz": 37.8, "highest_NQR_line_MHz": 18.9}, "Al1": {"Vzz_1e21_V_per_m2": 3.95, "asymmetry": 0.0, "isotope": "27Al", "quadrupole_coupling_size_MHz": 14.0, "highest_NQR_line_MHz": 4.2}, "Al2": {"Vzz_1e21_V_per_m2": -2.98, "asymmetry": 0.0, "isotope": "27Al", "quadrupole_coupling_size_MHz": 10.5, "highest_NQR_line_MHz": 3.16}}}, "structure": {"cell": {"a": 4.18, "c": 5.119}, "sites": [["Ir", "2d", "1/3", "2/3", 0.1561], ["Al", "1a", 0, 0, 0], ["Al", "2d", "1/3", "2/3", 0.6416]], "relaxed_in": "r²SCAN", "starting_structure": "a calculated one from the Alexandria database"}, "ground_state": {"method": "r²SCAN", "program": "dft", "energy_above_hull_meV_per_atom": 93, "magnetic_order": "none"}, "notes_on_the_results": {"notes": ["At Ir, a coarser mesh of k-points changes the gradient by 8%.", "By Löwdin's projections in the DFT code, Ir's d orbitals hold 8.24 electrons, and dxy + dx²−y² − (dxz + dyz)/2 − dz² is +0.04, with z along the axis of Vzz. These counts move charge from anions to cations, so they compare only between sites with like neighbours, and to about 0.03 electron. A positive imbalance makes Vzz more positive, but uneven p orbitals, which aren't counted, often outweigh it.", "The gradient at Ir is less sure than the known error says.", "At Al1 and Al2, a coarser mesh of k-points may change the gradient by up to a quarter, or by 0.04 × 10²¹ V/m² where it is small."]}, "run_times": {"this_property": ["r²SCAN single point with electric field gradients (5 atoms, 6,174 k-points): 1.9 min on 4 vCPUs (Intel Xeon).", "r²SCAN single point with electric field gradients on a coarser k-mesh as a check (5 atoms, 2,250 k-points): 14 s on 4 vCPUs (Intel Xeon).", "r²SCAN single point (5 atoms, 1,152 k-points): 8 s on 4 vCPUs (AMD EPYC).", "Together these used 9.1 vCPU-minutes."]}}